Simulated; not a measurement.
{"material": "amorphous ZrO₂", "defect": "N in place of O", "method": "These results are calculated by density functional theory, in the hybrid HSE06 unless a key names another functional. The film is modelled by 6 periodic cells, with no surface, which were chosen from 12 for a low energy and a wide gap. First the learned potential PET-MAD-S 1.6 quenched them from the melt at about 70 K/ps, with springs to keep hot anions from pairing. r²SCAN then aged each by keeping whichever of over 100 local disturbances lowered it, and r²SCAN+rVV10 relaxed it to zero stress. Plain r²SCAN then relaxed its atoms once more. Each site is a random O atom of a cell. The film only relaxes about the defect, and isn't melted or annealed with it, so an impurity that was there during growth may be bonded otherwise. Our plane-wave PAW DFT code relaxed each charge at fixed volume and spin, first in r²SCAN (500 eV) from distorted starts and from the neighbouring charges' structures, and then in HSE06 (450 eV) from the best of those, at Γ. Spin–orbit coupling and zero-point motion are left out. Charged cells have Kumagai and Oba's correction, and vertical levels that of Gake et al., both in our own code, with the film's dielectric constants from perturbation theory in r²SCAN, at Γ in one to three of its cells.", "known_error": "In our tests, mostly on vacancies, H and main-group guests in oxides and nitrides, a site's thermodynamic level in HSE06 moved by 0.05 eV in VASP at the same structures (root mean square), by 0.2 in a cell four times as large, and by 0.2 with 60% more starts, which moved a mean of six sites by 0.1. Most hardly moved, and a few by 1 eV or more. Those starts moved HSE06's vertical levels by 0.4 eV, and formation energies in both HSE06 and r²SCAN by 0.2, apart from two sites in Si₃N₄. Where we compared them, HSE06's gaps of such cells lay from about 1.5 eV under measured ones (SiO₂ and AlN) to about 1 over (Nb₂O₅), so whether a level near an edge is in a real film's gap isn't settled.", "check_against_measurements": "In HSE06, eleven vertical levels in amorphous oxides were 0.9 eV from measured absorption, photoemission and detrapping energies (root mean square), which misses our bar of 0.6, though an absorption also has the attraction that these leave out. The error in a change was 1.2 eV, against 2.1 for predicting none. HSE06's thermodynamic levels in two silicate glasses failed against redox potentials in melts: under 80% of pairs were in order, and changes were worse than predicting none. A melt compensates each charge and these cells don't, and the errors follow the defect's charge, by about 1 eV for each unit.", "definitions": "A level is the Fermi level at which two relaxed charges are equal in energy, whatever barrier lies between them. A vertical level keeps the atoms of its first charge, and has no attraction between electron and hole. Each method's edges are its own highest filled and lowest empty levels of the same cell with nothing added. They can be tail states, and they and the film's own traps can lie on the miscoordinated atoms that a fast quench leaves. U is the level at which a charge gains an electron less that at which it loses one. It is given only at sites where every carrier is on or beside the defect, so its mean needn't be the difference of the mean levels. A carrier counts as spread if under about half of it lies in a sphere of 15 atoms' volume. So small a cell can't hold a shallow, hydrogen-like state. A state with no unpaired electron is spin-restricted. Each method has its own state of each charge, which is the lowest that it found, except that one with a spread carrier has to be 0.7 eV lower to count, and one with a carrier trapped elsewhere 0.5 eV. Charges that weren't tried can be lower, as the film itself can trap further carriers. A bond is any contact within 0.45 Å of the covalent radii's sum that no third atom bridges at over 80°. Formation energies have the Fermi level at the method's own valence edge, and exchange atoms with N₂ molecules and O₂ molecules. They leave out what the glass itself gained, where undoing the defect shows a gain. An atom's spin or share is that in its Voronoi cell.", "charges_tried": ["+1", "0", "−1"], "site": "4 of 6", "place_angstrom": [0.98, 7.93, 10.6], "bonds_of_the_O_that_was_there_in_r2scan": "Zr at 2.05, Zr at 2.19, Zr at 2.22 Å", "the_host_cells_atoms_by_number_of_bonds_in_r2scan": {"O": {"2": 1, "3": 39, "4": 31, "5": 1}, "Zr": {"5": 1, "6": 10, "7": 18, "8": 6, "9": 1}}, "structure_before_relaxing_made_from_the_r2scan_host": {"lattice_angstrom": [[11.041, -0.107, 0.122], [-0.105, 10.782, 0.028], [0.122, 0.026, 10.953]], "positions_angstrom": {"O1": [5.51, 8.08, 8.32], "O2": [8.86, 9.59, 6.84], "O3": [7.61, 2.28, 3.08], "O4": [1.16, 2.98, 8.62], "O5": [11.15, 0.5, 3.02], "O6": [10.38, 8.75, 3.16], "O7": [1.52, 3.02, 2.98], "O8": [6.47, 6.99, 5.69], "O9": [3.62, 4.67, 4.07], "O10": [1.68, 5.75, 6.64], "O11": [10.13, 2.62, 3.97], "O12": [0.01, 10.02, 5.31], "O13": [8.97, 2.96, 6.81], "O14": [3.44, 6.19, 1.74], "O15": [5.95, 10.81, 1.0], "O16": [10.96, 1.45, 0.61], "O17": [1.36, 7.7, 2.43], "O18": [6.65, 10.37, 7.87], "O19": [3.98, 9.47, 10.57], "O20": [6.3, 4.5, 7.44], "O21": [0.72, 5.46, 1.34], "O22": [4.55, 5.43, 10.55], "O23": [4.47, 9.23, 6.11], "O24": [5.47, 8.26, 1.84], "O25": [9.02, 11.32, 9.09], "O26": [6.74, 1.75, 6.03], "O27": [7.2, 5.17, 1.77], "O28": [3.93, 6.95, 5.13], "O29": [5.68, 6.32, 3.46], "O30": [2.52, 0.99, 10.52], "O31": [7.64, -1.32, 10.39], "O32": [5.76, 2.84, 0.75], "O33": [9.82, 8.29, 8.94], "O34": [1.56, 7.88, 5.03], "O35": [2.75, 9.08, 8.3], "O36": [1.91, 10.08, 1.52], "O37": [4.08, 3.5, 6.29], "O38": [7.22, 4.72, 9.86], "O39": [0.88, 5.55, 4.19], "O40": [8.94, 8.22, 0.98], "O41": [7.56, 8.13, 3.37], "O42": [6.88, 9.59, 5.28], "O43": [6.84, 4.45, 4.73], "O44": [9.06, 0.79, 5.12], "O45": [0.67, 7.89, 7.31], "O46": [8.34, 10.53, 2.71], "O47": [5.5, -0.41, 3.36], "O48": [9.83, 6.15, 10.54], "O49": [5.21, 0.97, 9.47], "O50": [3.99, 3.34, 8.91], "O51": [4.86, 1.91, 4.15], "O52": [9.47, 3.35, 9.7], "O53": [9.57, 6.08, 2.7], "O54": [1.84, 5.56, 9.3], "O55": [7.26, 2.23, 8.6], "O56": [9.19, 7.46, 5.36], "O57": [6.47, 7.07, 10.67], "O58": [8.13, 1.59, 0.54], "O59": [2.18, 0.72, 4.27], "O60": [10.13, 5.5, 7.65], "O61": [3.83, 1.21, 1.72], "O62": [4.37, 0.84, 7.04], "O63": [9.39, 4.86, 4.84], "O64": [3.43, 8.74, 3.34], "O65": [2.5, 3.34, 0.59], "O66": [1.54, 2.87, 5.88], "O67": [10.7, 0.94, 7.19], "O68": [9.55, 3.51, 1.63], "O69": [7.68, 6.7, 8.24], "O70": [0.52, 10.59, 9.18], "O71": [4.08, 5.98, 7.49], "Zr72": [10.72, 9.62, 7.65], "Zr73": [2.8, 7.58, 6.77], "Zr74": [7.3, 9.25, 1.59], "Zr75": [3.0, 2.78, 4.47], "Zr76": [8.45, 4.33, 8.25], "Zr77": [0.15, 6.69, 9.0], "Zr78": [5.44, 2.51, 7.7], "Zr79": [7.26, 0.61, 10.04], "Zr80": [8.38, 7.53, 10.12], "Zr81": [1.66, 1.44, 1.62], "Zr82": [7.89, 3.7, 0.48], "Zr83": [10.78, 4.38, 3.03], "Zr84": [10.85, 1.71, 9.5], "Zr85": [5.32, 11.05, 5.41], "Zr86": [4.04, 9.83, 1.67], "Zr87": [5.87, 1.57, 2.38], "Zr88": [5.1, 5.24, 5.52], "Zr89": [5.41, 8.26, 4.19], "Zr90": [10.85, 6.29, 5.84], "Zr91": [1.23, 9.45, 3.61], "Zr92": [1.96, 9.71, 10.28], "Zr93": [7.88, 6.15, 3.91], "Zr94": [2.4, 4.1, 7.58], "Zr95": [9.0, 9.47, 4.52], "Zr96": [2.4, 5.25, 0.23], "Zr97": [5.48, 6.19, 1.32], "Zr98": [2.59, 6.54, 3.58], "Zr99": [8.26, 3.01, 4.91], "Zr100": [0.26, 1.38, 5.06], "Zr101": [9.49, 1.45, 2.2], "Zr102": [7.15, 8.35, 7.05], "Zr103": [4.1, 2.28, 10.67], "Zr104": [10.69, 7.28, 1.55], "Zr105": [8.44, 0.9, 7.16], "Zr106": [4.62, 9.93, 8.41], "Zr107": [5.67, 6.0, 8.92], "N108": [0.98, 7.93, 10.6]}}, "gap_in_hse06_ev": 4.98, "gap_in_r2scan_ev": 3.82, "levels": [{"charges": "+1/0", "above_valence_edge_in_hse06_ev": 2.06, "below_conduction_edge_in_hse06_ev": 2.92, "above_valence_edge_in_r2scan_ev": 1.13}, {"charges": "0/−1", "above_valence_edge_in_hse06_ev": 1.55, "below_conduction_edge_in_hse06_ev": 3.43, "above_valence_edge_in_r2scan_ev": 0.76}, {"charges": "+1/−1", "above_valence_edge_in_hse06_ev": 1.8, "below_conduction_edge_in_hse06_ev": 3.17, "above_valence_edge_in_r2scan_ev": 0.95}], "vertical_levels": [{"from_charge": "0", "to_charge": "−1", "above_valence_edge_in_hse06_ev": 2.9, "below_conduction_edge_in_hse06_ev": 2.08}, {"from_charge": "−1", "to_charge": "0", "above_valence_edge_in_hse06_ev": 0.3, "below_conduction_edge_in_hse06_ev": 4.67}], "u_by_charge_in_hse06_ev": {"0": -0.51}, "states_in_hse06": [{"charge": "+1", "unpaired_electrons": 0, "carriers": "on or beside the defect", "lowest_of_the_charges_tried_at_fermi_levels": "below 1.80 eV", "formation_energy_in_hse06_ev": 3.28, "formation_energy_in_r2scan_ev": 4.17, "correction_included_in_hse06_ev": 0.07, "bonds_of_the_added_N": "O at 1.49, Zr at 2.18, Zr at 2.25, Zr at 2.34 Å", "new_bonds_between_anions": ["O33–N108 at 1.48 Å"], "other_minima": [{"uncorrected_energy_over_this_in_hse06_ev": 1.21, "unpaired_electrons": 2, "carriers": "some trapped elsewhere in the film"}], "unpaired_electrons_tried_in_either_method": [0, 2], "starts": {"HSE06": 2, "r²SCAN": 12}, "largest_force_ev_per_angstrom": 0.028, "relaxed_positions_of_atoms_that_moved_over_0.15_angstrom": {"O2": [8.92, 9.46, 7.12], "O10": [1.59, 5.71, 6.76], "O23": [4.73, 9.26, 6.13], "O33": [10.32, 8.39, 9.52], "O40": [8.82, 8.05, 1.04], "O42": [7.02, 9.66, 5.28], "O45": [0.5, 7.82, 7.28], "O48": [9.72, 6.03, 10.39], "O54": [1.88, 5.66, 9.4], "O69": [7.7, 6.9, 8.25], "O70": [0.61, 10.74, 9.07], "Zr77": [0.14, 6.5, 8.94], "Zr102": [7.03, 8.45, 7.04], "N108": [0.41, 8.25, 10.33]}}, {"charge": "0", "unpaired_electrons": 1, "carriers": "on or beside the defect", "formation_energy_in_hse06_ev": 5.34, "formation_energy_in_r2scan_ev": 5.3, "bonds_of_the_added_N": "Zr at 2.12, Zr at 2.23, Zr at 2.24 Å", "atoms_with_most_spin": [{"atom": "N108", "spin": 0.84}], "unpaired_electrons_tried_in_either_method": [1], "starts": {"HSE06": 1, "r²SCAN": 12}, "largest_force_ev_per_angstrom": 0.035, "relaxed_positions_of_atoms_that_moved_over_0.15_angstrom": {"O48": [9.71, 6.05, 10.42]}}, {"charge": "−1", "unpaired_electrons": 0, "lowest_of_the_charges_tried_at_fermi_levels": "above 1.80 eV", "formation_energy_in_hse06_ev": 6.89, "formation_energy_in_r2scan_ev": 6.06, "correction_included_in_hse06_ev": 0.08, "bonds_of_the_added_N": "Zr at 2.04, Zr at 2.10, Zr at 2.23, Zr at 2.73 Å", "unpaired_electrons_tried_in_either_method": [0], "starts": {"HSE06": 1, "r²SCAN": 8}, "largest_force_ev_per_angstrom": 0.016, "relaxed_positions_of_atoms_that_moved_over_0.15_angstrom": {"O54": [1.8, 5.41, 9.24], "Zr96": [2.36, 5.4, 0.21], "N108": [1.14, 7.76, 10.64]}}]}